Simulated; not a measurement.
{"formula": "Ru2Ir", "space_group": "Cmcm", "property": "Bader charges", "method": {"name": "r²SCAN, with Bader's analysis of the density", "program": "our DFT code", "known_error": "In our tests on over 100 crystals, our DFT code's and VASP's mean charges of an element differed by 0.01 e in the median, and by about 0.3 e at most, in perchlorates, where our DFT code's match a calculation with all the electrons."}, "notes": ["Sites are numbered by element in the order of the structure's list, and are given only where an element's atoms differ by 0.05 e or more.", "A Bader charge is not an oxidation state: in a salt it's usually smaller, and in an alloy it also counts how the atoms share the space.", "Our own script averages the atoms' charges, and gives any maximum of the density on a bond between two like atoms of a non-metal or metalloid to those atoms.", "Electrons between the atoms, as in an electride, count as an atom's unless the density has a maximum there.", "The values leave out spin–orbit coupling."], "values": {"mean_charges_e": {"Ru": 0.17, "Ir": -0.33}, "charges_of_unlike_sites_e": {"Ru1": 0.2, "Ru2": 0.14}, "mean_basin_volumes_Å3": {"Ru": 13.0, "Ir": 15.1}}, "structure": {"cell": {"a": 2.714, "b": 14.119, "c": 4.296}, "sites": [["Ru", "4c", 0, 0.0563, 0.25], ["Ru", "4c", 0, 0.7217, 0.25], ["Ir", "4c", 0, 0.3886, 0.25]], "relaxed_in": "r²SCAN", "starting_structure": "a calculated one from the Alexandria database"}, "ground_state": {"method": "r²SCAN", "program": "our DFT code", "energy_above_hull_meV_per_atom": 0, "magnetic_order": "none"}, "run_times": {"this_property": ["Our DFT code, r²SCAN single point with Bader charges (6 atoms, 1,080 k-points): 22 s on 4 vCPUs (AMD EPYC)."]}}